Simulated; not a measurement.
{"formula": "Cs2MgU2Te6", "space_group": "C2/m", "property": "Bader charges", "method": {"name": "r²SCAN+rVV10, with Bader's analysis of the density", "program": "our DFT code", "known_error": "In our tests on over 100 crystals, our DFT code's and VASP's mean charges of an element differed by 0.01 e in the median, and by about 0.3 e at most, in perchlorates, where our DFT code's match a calculation with all the electrons."}, "notes": ["A Bader charge is not an oxidation state: in a salt it's usually smaller, and in an alloy it also counts how the atoms share the space.", "Our own script averages the atoms' charges, and gives any maximum of the density on a bond between two like atoms of a non-metal or metalloid to those atoms.", "Electrons between the atoms, as in an electride, count as an atom's unless the density has a maximum there.", "The values leave out spin–orbit coupling.", "The remaining notes are on the crystal's structure and ground state.", "A partly filled 5f shell has several states in r²SCAN, and a calculation can end in one that is up to 0.1 eV per atom above the lowest, with another gap and another ranking of the magnetic orders. In our tests, r²SCAN's volumes for metals with moments on uranium ran from 4% too small to 7% too large.", "DFT can miss strong correlation in the 5f bands of uranium, so the real states at the Fermi level may be quite different.", "r²SCAN+rVV10 can give a metal moments that are too large, or that the real one lacks, and can choose the wrong order."], "caution": "The crystal's structure or ground state is in some doubt; see the notes after the results.", "values": {"mean_charges_e": {"Cs": 0.78, "Mg": 1.65, "U": 1.77, "Te": -1.13}, "mean_basin_volumes_Å3": {"Cs": 40.5, "Mg": 7.2, "U": 22.8, "Te": 49.0}}, "structure": {"cell": {"a": 7.599, "b": 13.115, "c": 9.424, "beta": 105.6}, "sites": [["Cs", "4g", 0, 0.1681, 0], ["Mg", "2c", 0, 0, 0.5], ["U", "4h", 0, 0.3324, 0.5], ["Te", "4i", 0.2728, 0, 0.3094], ["Te", "8j", 0.2296, 0.1632, 0.688]], "relaxed_in": "r²SCAN+rVV10", "starting_structure": "a calculated one from the Alexandria database"}, "ground_state": {"method": "r²SCAN+rVV10", "program": "our DFT code", "energy_above_hull_meV_per_atom": 47, "magnetic_order": "ferromagnetic", "kind_of_order_is_decided_in_this_method": false}, "notes_on_the_results": {"notes": ["The basins leave out 5% of the cell, where the density is under 0.001 electrons per bohr³.", "The remaining notes are on the crystal's structure and ground state.", "The ground state's moments on uranium are the spins alone, without the orbital moments that spin–orbit coupling brings. The real moments on uranium, and their order, may be quite different, and in many such metals they vanish.", "The magnetic order is undecided, since the states that were compared may fill their orbitals differently.", "The gap depends on the magnetic order: on the k-points of the final runs in r²SCAN+rVV10, an order with opposed spins at +5.3 meV per U has a gap of about 0.4 eV, where the given order has none.", "The ground state's bands, in r²SCAN+rVV10, touch or overlap only slightly, and that functional can close a real gap.", "Spin–orbit coupling takes the ground state's density of states at the Fermi level from 0.16 to 0.21 per eV per atom."]}, "run_times": {"this_property": ["Our DFT code, r²SCAN+rVV10 single point with Bader charges (11 atoms, 192 k-points, spin-polarised): 3.6 min on 16 vCPUs (Intel Xeon)."]}}